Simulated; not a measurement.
{"material": "Al0.67Sc0.33N with Hf on 6.25% of the cation sites and compensating vacancies on 2.08% of the cation sites, stress-free", "wanted": "its permittivity, stiffness and piezoelectric constants", "series": ["Wurtzites with 3 Hf on cation sites and 1 cation vacancy, in a cell of 48 formula units, stress-free: the host changes", "Al0.67Sc0.33N with 3 X on cation sites and 1 cation vacancy, in a cell of 48 formula units, stress-free: the element X changes", "Al0.67Sc0.33N with 3n Hf on cation sites and n cation vacancies, in a cell of 48 formula units, stress-free: the number n changes"], "method": "Plane-wave PAW DFT in our DFT code, at 0 K, in a neutral periodic cell of 48 formula units, Al28Sc16Hf3N48, with a smooth cutoff centred at 570 eV (510 in HSE06). Structures were searched with the learned potential PET-MAD, and relaxed on the forces of r²SCAN+rVV10. The cations are in one fixed quasi-random arrangement. Vacancies and guest anions are on the lowest sites that a search of the stress-free phase found. The cell's a and c are relaxed, and it keeps its hexagonal shape. Values in r²SCAN, PBEsol, LDA and HSE06 are each relaxed again in that functional, on its own lattice. Gaps are between the last filled and the first empty level on four k-points that include Γ, after a search for lower electronic states. Optical permittivities and Born charges are by perturbation theory, on k-points that our DFT code refines. The ions' harmonic response, the stiffness and the Berry phases are by finite differences on the k-point (¼, ¼, ¼), and in HSE06 on those four points.", "definitions": "Permittivities are relative and at fixed strain, stiffnesses are at fixed field, and piezoelectric constants are the proper ones. All are those of one domain, with no part from moving walls, hopping defects or a change of phase. Axis 3 is c, from a cation to the anion that it bonds along c, and the tensors are averaged about it. d33f = e33/C33 and e31f = e31 − e33·C13/C33 are a clamped film's, kt² = e33²/(e33² + ε₀·ε33·C33), and the sound speed is the longitudinal one at open circuit. The effective polar frequency is that at which one vibration with all the Born charges' strength would give the ions' part of the permittivity. The shifts are means along axis 3, for a field or a strain along it, and linearity is tested only there. Coordinations are Hoppe's effective ones.", "known_errors": ["Mean errors of r²SCAN+rVV10 against measurements at room temperature, with marks that were set beforehand: undoped wurtzites' stiffness, 5% on 15 values (mark 10%); undoped wurtzites' piezoelectric constants, 17% on 6 values (mark 20%); undoped wurtzites' static permittivity, 8% on 5 values (mark 15%); AlScN's stiffness, 5% on 14 values (mark 10%) and 8% on 6 changes with doping (mark 50%); AlScN's piezoelectric constants e, 10% on 11 values (mark 20%) and 22% on 2 changes with doping (mark 50%); AlScN's piezoelectric constants d, 13% on 7 values (mark 30%); d33 in wurtzite alloys other than AlScN, 57% on 4 values (mark 30%), which misses; their gain in d33, 37% on 6 changes with doping (mark 50%); AlN alloys' coupling, 36% on 7 values (mark 30%) and 65% on 2 changes with doping (mark 50%), which misses; AlN alloys' sound speed, 6% on 5 values (mark 7%) and 20% on 3 changes with doping (mark 50%); AlN alloys' static permittivity, 19% on 8 values (mark 20%); wurtzites' optical permittivity, 12% on 11 values (mark 10%) and 37% on 5 changes with doping (mark 50%), which misses.", "For AlN and its alloys alone, the sizes were off by these amounts: static permittivity −35 to +15% (9 values); constants e −13 to +24% (14 values); constants d −22 to +28% (9 values); coupling −4 to +94% (7 values); stiffness −16 to +14% (19 values); optical permittivity −6 to −3% (3 values).", "Most alloys' measured values are films' or resonators', and laboratories differ by up to about half, so that error may not all be the method's. Strained films, GaN's piezoelectric constants and hosts other than AlN, GaN and ZnO weren't checked against measurements.", "Against denser k-meshes, in three alloys, the semilocal permittivities, stiffnesses and e33 moved by 0.2% at most, and the shears' e by under 2%.", "In 8 polar cells VASP, along our DFT code's patterns of shifts, differed on average by 12.6% in the ions' part of ε33, 1.2% in e33 and 0.3% in C33.", "In 12 nitride alloys, the standard deviation between two or three quasi-random arrangements was 0 to 8% in e33, 1 to 12% in d33f and 0 to 5% in ε33."], "phases": {"wurtzite": {"static_permittivity_33": {"r²SCAN+rVV10": 14.26, "r²SCAN": 14.22, "PBEsol": 15.53, "LDA": 15.43, "HSE06": 14.08}, "static_permittivity_11": {"r²SCAN+rVV10": 9.77, "r²SCAN": 9.81, "PBEsol": 10.35, "LDA": 10.18, "HSE06": 9.56}, "optical_permittivity_33": {"r²SCAN+rVV10": 5.45, "r²SCAN": 5.42, "PBEsol": 6.0, "LDA": 5.97, "HSE06": 5.15}, "optical_permittivity_11": {"r²SCAN+rVV10": 5.15, "r²SCAN": 5.13, "PBEsol": 5.61, "LDA": 5.59, "HSE06": 4.88}, "e33_C_per_m2": {"r²SCAN+rVV10": 2.69, "r²SCAN": 2.57, "PBEsol": 2.95, "LDA": 3.14, "HSE06": 2.7}, "e31_C_per_m2": {"r²SCAN+rVV10": -0.67, "r²SCAN": -0.63, "PBEsol": -0.71, "LDA": -0.76, "HSE06": -0.65}, "e15_C_per_m2": {"r²SCAN+rVV10": -0.2, "r²SCAN": -0.19, "PBEsol": -0.2, "LDA": -0.21, "HSE06": -0.19}, "d33_pm_per_V": {"r²SCAN+rVV10": 27.7, "r²SCAN": 25.0, "PBEsol": 40.4, "LDA": 45.8, "HSE06": 28.0}, "d31_pm_per_V": {"r²SCAN+rVV10": -9.8, "r²SCAN": -8.8, "PBEsol": -14.0, "LDA": -15.9, "HSE06": -9.8}, "d15_pm_per_V": {"r²SCAN+rVV10": -2.0, "r²SCAN": -1.9, "PBEsol": -2.0, "LDA": -2.0, "HSE06": -1.8}, "d33f_pm_per_V": {"r²SCAN+rVV10": 14.22, "r²SCAN": 13.34, "PBEsol": 18.08, "LDA": 19.07, "HSE06": 14.43}, "e31f_C_per_m2": {"r²SCAN+rVV10": -2.53, "r²SCAN": -2.33, "PBEsol": -3.05, "LDA": -3.4, "HSE06": -2.53}, "thickness_coupling_kt2_percent": {"r²SCAN+rVV10": 23.3, "r²SCAN": 21.4, "PBEsol": 28.0, "LDA": 30.5, "HSE06": 23.8}, "C33_GPa": {"r²SCAN+rVV10": 189, "r²SCAN": 193, "PBEsol": 163, "LDA": 165, "HSE06": 187}, "C11_GPa": {"r²SCAN+rVV10": 288, "r²SCAN": 287, "PBEsol": 274, "LDA": 287, "HSE06": 291}, "C12_GPa": {"r²SCAN+rVV10": 151, "r²SCAN": 147, "PBEsol": 149, "LDA": 160, "HSE06": 149}, "C13_GPa": {"r²SCAN+rVV10": 131, "r²SCAN": 128, "PBEsol": 130, "LDA": 139, "HSE06": 130}, "C44_GPa": {"r²SCAN+rVV10": 103, "r²SCAN": 102, "PBEsol": 99, "LDA": 104, "HSE06": 105}, "sound_speed_along_c_km_per_s": {"r²SCAN+rVV10": 7.9, "r²SCAN": 7.9, "PBEsol": 7.56, "LDA": 7.64, "HSE06": 7.89}, "gap_eV": {"r²SCAN+rVV10": 2.9, "r²SCAN": 2.92, "PBEsol": 2.53, "LDA": 2.51, "HSE06": 3.74}, "lattice_constants_A": {"r²SCAN+rVV10": [3.31, 4.947], "r²SCAN": [3.312, 4.97], "PBEsol": [3.319, 4.912], "LDA": [3.297, 4.85], "HSE06": [3.313, 4.947]}, "what_explains_them_in_r²SCAN+rVV10": {"c_over_a": 1.495, "mean_u": 0.4051, "least_and_most_buckling_of_a_column_A": [0.08, 0.6], "volume_per_cation_site_A3": 23.47, "density_g_per_cm3": 3.954, "by_element": {"Al": {"coordination": 4.0, "bond_A": 1.909, "bader_charge_e": 2.49, "born_charge_11_33_e": [2.67, 2.78], "shift_against_N_pm_per_MV_per_cm": 0.29, "shift_against_N_pm_per_percent_of_strain": 1.19}, "Sc": {"coordination": 4.0, "bond_A": 2.082, "bader_charge_e": 1.88, "born_charge_11_33_e": [3.02, 3.33], "shift_against_N_pm_per_MV_per_cm": 0.47, "shift_against_N_pm_per_percent_of_strain": 2.1}, "Hf": {"coordination": 4.2, "bond_A": 2.067, "bader_charge_e": 2.33, "born_charge_11_33_e": [3.53, 4.34], "shift_against_N_pm_per_MV_per_cm": 0.48, "shift_against_N_pm_per_percent_of_strain": 1.73}, "N": {"coordination": 3.7, "bond_A": 1.96, "bader_charge_e": -2.23, "born_charge_11_33_e": [-2.79, -3.0]}}, "largest_shear_stress_that_the_held_shape_leaves_GPa": 0.7, "vacancies'_and_guest_anions'_sites": [{"what": "cation vacancy", "bonded_sites": ["N", "N", "N", "N"], "nearest_dopant_A": 3.1}], "effective_polar_frequency_11_33_per_cm": [599, 466], "ions'_part_of_the_permittivity_33": {"linear": 8.82, "between fields of ±1 MV/cm": 8.8}, "with_the_ions_clamped": {"e33_C_per_m2": -0.46, "C33_GPa": 358}, "ions'_part_of_e33_C_per_m2": {"linear": 3.16, "between strains of ±0.5%": 3.16}}}}, "changes": {"from": "AlN with Sc on 33.3% of the cation sites, stress-free", "the wurtzite phase's static permittivity along c": {"r²SCAN+rVV10": 1.33, "r²SCAN": 1.33, "PBEsol": 1.62, "LDA": 1.67, "HSE06": 1.3, "methods_agree_on_the_sign": "yes"}, "the wurtzite phase's e33, in C/m²": {"r²SCAN+rVV10": 0.17, "r²SCAN": 0.16, "PBEsol": 0.26, "LDA": 0.29, "HSE06": 0.17, "methods_agree_on_the_sign": "yes"}, "the wurtzite phase's d33 with its plane clamped, in pm/V": {"r²SCAN+rVV10": 2.16, "r²SCAN": 2.02, "PBEsol": 3.56, "LDA": 3.78, "HSE06": 2.26, "methods_agree_on_the_sign": "yes"}, "the wurtzite phase's thickness coupling kt², in %": {"r²SCAN+rVV10": 2.3, "r²SCAN": 2.1, "PBEsol": 4.0, "LDA": 4.1, "HSE06": 2.4, "methods_agree_on_the_sign": "yes"}, "the wurtzite phase's C33, in GPa": {"r²SCAN+rVV10": -20, "r²SCAN": -20, "PBEsol": -22, "LDA": -22, "HSE06": -21, "methods_agree_on_the_sign": "yes"}}, "r²SCAN+rVV10_structure_of_the_wurtzite_phase": {"cell_A": [[9.93, 0.0, 0.0], [0.0, 11.466, 0.0], [0.0, 0.0, 9.895]], "fractional_positions": {"Al": "0.9986 0.0105 0.0054; 0.1673 0.2405 0.0021; 0.9988 0.1591 0.2535; 0.9935 0.0052 0.5043; 0.1522 0.2520 0.5023; 0.9975 0.1630 0.7559; 0.1683 0.4125 0.7581; 0.1580 0.9272 0.2572; 0.9976 0.6711 0.7578; 0.1603 0.9236 0.7546; 0.3319 0.1672 0.2681; 0.5053 0.4076 0.2662; 0.5089 0.2452 0.5011; 0.3395 0.4960 0.0099; 0.4980 0.7516 0.0005; 0.5091 0.9209 0.2594; 0.5101 0.7523 0.5072; 0.5014 0.9135 0.7495; 0.8364 0.2429 0.0037; 0.6678 0.1618 0.2582; 0.6693 0.9975 0.5082; 0.8281 0.2337 0.5046; 0.6728 0.1600 0.7520; 0.8313 0.9264 0.2614; 0.6672 0.5033 0.5068; 0.8292 0.7565 0.5111; 0.6695 0.6772 0.7509; 0.8392 0.9252 0.7478", "Sc": "0.1666 0.4044 0.2351; 0.0028 0.4929 0.9757; 0.1669 0.7588 0.9876; 0.1565 0.7568 0.5041; 0.3315 0.0013 0.0057; 0.4973 0.2496 0.0004; 0.3358 0.9942 0.4856; 0.3280 0.1643 0.7289; 0.5006 0.4144 0.7301; 0.3386 0.6739 0.2439; 0.3217 0.4946 0.4847; 0.3358 0.6653 0.7448; 0.6674 0.0010 0.9939; 0.8396 0.4075 0.2762; 0.8298 0.7654 0.9869; 0.6642 0.6704 0.2503", "Hf": "0.9931 0.6723 0.2483; 0.8477 0.4133 0.7080; 0.6689 0.4958 0.9922", "N": "0.9944 0.0008 0.1982; 0.1669 0.2230 0.1934; 0.9935 0.1641 0.4452; 0.1665 0.3974 0.4327; 0.0018 0.0040 0.6951; 0.1432 0.2566 0.6954; 0.0005 0.1698 0.9484; 0.1871 0.4034 0.9600; 0.9924 0.5008 0.1892; 0.1637 0.7677 0.2048; 0.9815 0.6843 0.4483; 0.1475 0.9290 0.4451; 0.0149 0.5083 0.7452; 0.1545 0.7594 0.7223; 0.9950 0.6714 0.9543; 0.1531 0.9338 0.9456; 0.3373 0.0015 0.2281; 0.5000 0.2449 0.2168; 0.3322 0.1769 0.4651; 0.5132 0.4103 0.4615; 0.3323 0.9831 0.6999; 0.5171 0.2383 0.6939; 0.3252 0.1685 0.9398; 0.4936 0.4217 0.9426; 0.3529 0.4928 0.2066; 0.5039 0.7686 0.1901; 0.3449 0.6802 0.4588; 0.5214 0.9087 0.4490; 0.3195 0.4912 0.6958; 0.5146 0.7556 0.6971; 0.3434 0.6577 0.9637; 0.4964 0.9053 0.9395; 0.6674 0.0030 0.2061; 0.8336 0.2352 0.1980; 0.6660 0.1572 0.4500; 0.8117 0.3982 0.4861; 0.6671 0.9972 0.7036; 0.8352 0.2276 0.6948; 0.6756 0.1725 0.9427; 0.8283 0.3964 0.9329; 0.6615 0.4883 0.2017; 0.8277 0.7707 0.1976; 0.6698 0.6667 0.4602; 0.8313 0.9212 0.4561; 0.6748 0.5178 0.7034; 0.8345 0.7573 0.7097; 0.6553 0.6707 0.9466; 0.8478 0.9358 0.9361"}}, "run_times": ["one phase's search with PET-MAD, and its r²SCAN+rVV10 relaxations in our DFT code, 2 runs (95 atoms): 421 to 717 s each on 8 vCPUs (AMD EPYC).", "r²SCAN+rVV10 relaxations and responses to fields and strains, for 1 phase, in our DFT code (95 atoms): 888 s on 16 vCPUs (AMD EPYC).", "the phases relaxed again in r²SCAN, in our DFT code, with steps from PET-MAD (95 atoms): 56 s on 8 vCPUs (AMD EPYC).", "r²SCAN relaxations and responses to fields and strains, for 1 phase, in our DFT code (95 atoms): 568 s on 16 vCPUs (AMD EPYC).", "the phases relaxed again in PBEsol, in our DFT code, with steps from PET-MAD (95 atoms): 58 s on 8 vCPUs (AMD EPYC).", "PBEsol relaxations and responses to fields and strains, for 1 phase, in our DFT code (95 atoms): 479 s on 16 vCPUs (AMD EPYC).", "the phases relaxed again in LDA, in our DFT code, with steps from PET-MAD (95 atoms): 70 s on 8 vCPUs (AMD EPYC).", "LDA relaxations and responses to fields and strains, for 1 phase, in our DFT code (95 atoms): 400 s on 16 vCPUs (AMD EPYC).", "HSE06 relaxations and responses to fields and strains, for 1 phase, in our DFT code (95 atoms): 173 s on one H200."]}